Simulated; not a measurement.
{"formula": "AlOCl", "space_group": "Pmmn", "property": "relaxed structure and ground state", "method": {"name": "r²SCAN", "program": "VASP 6.6.1", "in_general": "The crystal is relaxed with density functional theory in VASP, a plane-wave PAW code, using r²SCAN, a meta-GGA functional, with spin. DFT starts from a learned potential's guess (PET-MAD or PET-OMat) where that lies near the starting structure, and from the starting structure too where the guess goes far. A few collinear magnetic orders are tried wherever a moment survives, and the relaxation keeps the starting symmetry unless such an order lowers it. All this is at 0 K, for perfectly ordered crystals, without zero-point energy, spin–orbit coupling, a Hubbard U or long-range dispersion forces. VASP gives the energies, forces and stresses, and our own optimiser moves the atoms and the cell, with the stress corrected for the finite cutoff."}, "values": {"volume_Å3_per_atom": 15.26, "density_g_per_cm3": 2.85, "formation_energy_eV_per_atom": -2.639, "cohesive_energy_eV_per_atom": 5.2, "band_gap_eV": 6.68, "least_direct_gap_eV": 6.94, "magnetic_order": "none"}, "structure": {"origin_choice": 2, "cell": {"a": 3.143, "b": 3.62, "c": 8.046}, "sites": [["Al", "2a", 0.25, 0.25, 0.1019], ["O", "2b", 0.25, 0.75, 0.0477], ["Cl", "2b", 0.25, 0.75, 0.6901]], "relaxed_in": "r²SCAN", "starting_structure": "a calculated one from the Materials Project", "before_relaxation": {"space_group": "Pmmn", "origin_choice": 2, "cell": {"a": 3.141, "b": 3.619, "c": 7.926}, "sites": [["Al", "2a", 0.25, 0.25, 0.1036], ["O", "2b", 0.25, 0.75, 0.0486], ["Cl", "2b", 0.25, 0.75, 0.6856]]}}, "notes_on_the_results": {"notes": ["Relaxed AlOCl: space group Pmmn, 6 atoms in the primitive cell, 15.26 Å³ per atom, 2.85 g/cm³", "Neighbours: Al has 4 O (2 at 1.86 and 2 at 1.98 Å) and 2 Cl at 2.30 Å [AlO₄Cl₂ octahedron, angles 82 to 105°]. O has 4 Al (2 at 1.86 and 2 at 1.98 Å). Cl has 2 Al at 2.30 Å (86° apart). The shortest Al–Al distance is 2.90 Å.", "The strongest bonds, judged by their lengths, form layers, and the shortest contact between those is Cl–Cl at 3.89 Å.", "Formation energy: −2.639 eV per atom, from fcc Al (space group Fm-3m), O₂ molecules and Cl₂ molecules.", "Cohesive energy: 5.20 eV per atom, from free atoms. The elements' own are Al 3.60, O 2.81, Cl 1.28.", "Magnetism: no moments survive from a start with parallel spins.", "Band gap (r²SCAN): 6.68 eV, indirect, from a point near k = (0.44, 0, 0.5) to Γ. The least direct gap is 6.94 eV, at Γ. Here k is in the reciprocal axes of the conventional cell."]}, "run_times": {"this_calculation": ["VASP, r²SCAN single point (6 atoms, 60 k-points, spin-polarised, light settings): 26 s on 4 vCPUs (AMD EPYC).", "The learned potential PET-OMat, finite-difference Hessian to precondition DFT's relaxation, 2 runs (6 atoms): 8 to 14 s each on 4 vCPUs.", "VASP, r²SCAN relaxation, 2 runs (6 atoms): 83 s (210 k-points, 3 steps) and 93 s (60 k-points, 4 steps) on 4 vCPUs.", "VASP, r²SCAN single point with band energies (6 atoms, 100 k-points, bands at 154 k-points): 62 s on 4 vCPUs (AMD EPYC).", "Together these used 19 vCPU-minutes."]}}